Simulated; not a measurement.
{"formula": "BaZrO3", "space_group": "R-3c", "property": "point defect", "of": {"defect": "Ba on Zr's site"}, "method": {"name": "HSE06 supercell at one k-point, with the atoms held where r²SCAN left them after a search in PBEsol, and corrected for its size", "program": "VASP 6.6.1, with our DFT code for the band gap and the permittivities, and pydefect 0.10.1 for the correction"}, "notes": ["Charges from +4 to −2 were calculated, in a supercell of 60 atoms whose images lie 10.3 Å apart. There, at one mean-value k-point, away from Γ, VASP relaxed 28 defect structures with PBEsol, and then, with r²SCAN, the best at each charge that the defect held. A relaxation stops, often at its first step in the second functional, once it is predicted to gain under 4 meV more in the first or 8 meV in the second, and that gain is counted. One that runs out of steps may have up to 50 meV left. The size correction (after Kumagai and Oba) uses a static permittivity of 53 to 54 by axis.", "Each charge's spin was chosen at a k-point that splits degenerate levels, and in PBEsol unless another came close there, so a higher one may be the true one. This Ba has no valence electron left to give once the defect's charge is −2, so at 0 the further holes are on the host's atoms. Only the nearest neighbours are listed, so longer bonds may be left out.", "The remaining notes are on the crystal's structure and ground state.", "The gap in r²SCAN is typically 20 to 30% too narrow, by our tests."], "caution": "Some of these results are doubtful; see the notes after them.", "values": {"host_band_gap_eV": 4.7, "stable_charges": null, "transition_levels": [{"charges": "+4/+3", "above_valence_band_eV": 0.46, "below_conduction_band_eV": 4.24}, {"charges": "+3/0", "above_valence_band_eV": null, "below_conduction_band_eV": null}, {"charges": "0/-2", "above_valence_band_eV": 1.47, "below_conduction_band_eV": 3.23}]}, "structure": {"cell": {"a": 5.947, "c": 14.564}, "sites": [["Ba", "6a", 0, 0, 0.25], ["Zr", "6b", 0, 0, 0], ["O", "18e", 0.4921, 0, 0.25]], "relaxed_in": "r²SCAN", "starting_structure": "a calculated one from the Open Quantum Materials Database"}, "ground_state": {"method": "r²SCAN", "program": "our DFT code", "energy_above_hull_meV_per_atom": 0, "magnetic_order": "none"}, "notes_on_the_results": {"notes": ["VASP then ran HSE06 on eight of the defect's structures and on the perfect cell, with the atoms held. Those are the states that were stable in r²SCAN or might become so, and the hybrid hasn't tested any other charge. The valence-band top is the perfect cell's highest level, moved by r²SCAN's step from its k-point to the true top, and the gap of 4.7 eV is HSE06's by our DFT code.", "The study in r²SCAN has these doubts. The energy at a charge of +4 turns on whether one of its orbitals shifts with a band edge from r²SCAN to HSE06, so neither that nor its levels are settled. The closed shell at a charge of +2 came out unstable beside a stable open one, from whose structure it wasn't started. So a lower form or spin of it may have been missed, and its energy and levels aren't settled. Whether a charge more positive than +3 is stable isn't known, since that turns on an energy that this method can't give. The hybrid ran only on its structures, so a level beside a charge of +2 isn't settled here either.", "As the Fermi level rises through the gap, the defect's charge seems to go from +4 to +3, then 0, then −2. (+4/+3) lies 0.46 eV above the valence-band top and 4.24 eV below the conduction-band bottom. (+3/0) isn't settled, and came out 0.73 eV above the valence-band top and 3.97 eV below the conduction-band bottom. It takes more than one electron at once (negative U), and there the charge +2 lies 0.02 eV higher and +1 lies 0.33 eV higher. (0/−2) lies 1.47 eV above the valence-band top and 3.23 eV below the conduction-band bottom. It takes more than one electron at once (negative U), and there the charge −1 lies 0.38 eV higher.", "Counting from the valence-band top, the study from r²SCAN's energies, in the same gap, has (+4/+3) at 0.68 eV; (+3/0) at 0.76 eV; (0/−2) at 1.46 eV. Not all of that study's levels are settled.", "At a charge of −2, it has 6 O at 2.40 to 2.49 Å, where Zr had 6 O at 2.10 Å. At a charge of 0, it has 6 O at 2.43 to 2.84 Å, where Zr had 6 O at 2.10 Å, and lies 0.6 Å off the site, and one O atom has moved 1.6 Å away from the defect's site, and two O have formed a bond of 1.49 Å. At a charge of +3, with one unpaired electron and 79% of the atoms' spin on two O, it has 6 O at 2.38 to 2.69 Å, where Zr had 6 O at 2.10 Å, and lies 0.8 Å off the site, and one O atom has moved 1.6 Å away from the defect's site, and two O have formed a bond of 1.38 Å. At a charge of +4, with two unpaired electrons and 80% of the atoms' spin on four O, it has 6 O at 2.37 to 2.70 Å, where Zr had 6 O at 2.10 Å, and lies 0.7 Å off the site, and one O atom has moved 1.5 Å away from the defect's site, and two O have formed a bond of 1.37 Å.", "At a charge of +3, HSE06 leaves a force of 1.6 eV/Å, net of any in the perfect cell, on an atom, so that state might gain up to some tenths of an eV by relaxing.", "HSE06 often makes so wide a gap too narrow, by a few tenths of an eV or, in the widest, by over 2 eV, so levels may lie further from one edge or both than is given, and one just inside the true gap may be missed.", "The remaining notes are on the crystal's structure and ground state.", "The crystal's structure is within 0.1 Å of space group Pm-3m."], "on_the_method": {"known_error": "This sort of defect wasn't checked systematically, but donors' levels deeper than 0.1 eV were 0.3 eV from measured ones on average, and anion vacancies' 0.5 eV."}}, "run_times": {"this_property": ["Our DFT code, r²SCAN single point, 2 runs (10 atoms): 6 s (4×4×4 k-mesh) and 10 s (7×7×7 k-mesh) on 4 vCPUs (AMD EPYC).", "Our DFT code, HSE06 single point (10 atoms, 50 k-points): 11 s on 16 vCPUs (AMD EPYC).", "Our DFT code, r²SCAN single point with band energies (10 atoms, 5×5×5 k-mesh, bands at 4 k-points): 7 s on 4 vCPUs (AMD EPYC).", "Our DFT code, r²SCAN DFPT Γ-point phonons, permittivity and Born charges with their ground state (10 atoms, 4×4×4 k-mesh, further k-points of its own for the field's response): 14 s on 16 vCPUs (AMD EPYC).", "pydefect, finite-size charge corrections, 47 runs: 2 to 3 s each on 4 vCPUs (AMD EPYC), summing to 1.8 min.", "Its runs, timed or not, include those on the perfect crystal, and the semilocal search for the defect's structures."]}}